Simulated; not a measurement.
{"material": "amorphous La₀.₅Y₀.₅O₁.₀₉N₀.₂₇ on 4H-SiC", "family": "amorphous insulators on GaN and silicon carbide", "design": {"channel": "4H-SiC", "host": "La", "guest": "Y", "share": 0.5, "nitrogen": 0.2}, "what": "one periodic stack of amorphous La₀.₅Y₀.₅O₁.₀₉N₀.₂₇ and 4H-SiC(0001), with two interfaces", "formula": "La19Y19C120H24N12O51Si120", "method": "Quenched from the melt with the learned potential PET-MAD, and partly relaxed in r²SCAN with the channel's inner planes held. The barriers use this stack's line-up, HSE06 edges for the channel, and dielectric-dependent PBE0 edges for the vibrating glass. The channel is two mirrored halves, whose backs are capped with hydrogen and face each other across a gap.", "check_against_measurements": {"summary": "Barriers for holes were compared with 18 photoemission values from three groups, mostly of simple oxides on GaN. A change of insulator within one group's values was 0.63 eV off, against 1.03 eV for predicting no change, but among the metal oxides alone it was hardly better than predicting no change. Barriers for electrons failed the same check (1.6 eV off, no better than no change), and oxynitrides, the interface's own dipole and the other properties are unchecked.", "properties": {"barrier for holes": {"bar": "missed, with an error in a change of 0.63 eV, where 0.5 was allowed and predicting no change gives 1.03", "least_change_taken_as_resolved": "0.65 eV"}}, "failed": {"barrier for electrons": "an error in a change of 1.63 eV, against a bar of 0.50 and 1.60 for predicting no change"}}, "known_limit": "Against 12 measured cases on GaN and SiC, ten of this method's conduction edges were within about 0.8 eV, as often high as low. MgO's was about 3 eV too low, and that of an oxide of Al and Ti 1.5 eV too high. So a change in the barrier for electrons between insulators was no better than predicting none.", "caveats": ["By our own rule, a cell is partly crystallised if its cations' strongest Bragg peak is over half a perfect crystal's. Glassy ones have 0.15 to 0.4 of it, and some lie between.", "The hybrid's gaps of these glasses can miss those of real films by about 2 eV either way. Silica's is 9.9 eV against a measured 8.9 (Afanas'ev and Stesmans, 2000), and MgO's barriers on GaN are 2.3 eV for holes and 0.1 for electrons, against a measured 1.2 and 2.8 (Supardan and colleagues, 2019)."], "quench_ps": 13.8, "partly_crystallised": false, "strongest_bragg_peak_of_the_cations": 0.311, "barriers_ev": {"electrons": 0.078, "holes": 0.347}, "r2scan_gap_at_one_k_point_ev": 1.347, "largest_force_left_ev_angstrom": 0.101, "structure_from_learned_potential": {"lattice_angstrom": [[9.228, 5.328, 0.0], [-9.228, 5.328, 0.0], [0.0, 0.0, 47.741]], "sites_fractional": [["Si", 0.0008, 0.4961, 0.5765], ["Si", 0.1622, 0.833, 0.5745], ["Si", 1.0, 0.0088, 0.5731], ["Si", 0.1776, 0.3404, 0.5738], ["Si", 0.3328, 0.6712, 0.575], ["Si", 0.3331, 0.1656, 0.5702], ["Si", 0.5026, 0.5005, 0.5743], ["Si", 0.6608, 0.8262, 0.5748], ["Si", 0.5017, 0.0005, 0.5756], ["Si", 0.6678, 0.3344, 0.5751], ["Si", 0.8367, 0.6712, 0.5751], ["Si", 0.8303, 0.1646, 0.5742], ["C", 0.1639, 0.6659, 0.5617], ["C", 0.3335, 0.9973, 0.5611], ["C", 0.1693, 0.1709, 0.5597], ["C", 0.3388, 0.5067, 0.5607], ["C", 0.4995, 0.8347, 0.561], ["C", 0.5016, 0.334, 0.5605], ["C", 0.6681, 0.6655, 0.561], ["C", 0.8278, 0.9973, 0.5609], ["C", 0.666, 0.1676, 0.5613], ["C", 0.8357, 0.5015, 0.5621], ["C", 0.0001, 0.8389, 0.5608], ["C", 0.0024, 0.3311, 0.5618], ["Si", 0.1657, 0.6661, 0.522], ["Si", 0.3335, 0.9992, 0.5213], ["Si", 0.1671, 0.1674, 0.5206], ["Si", 0.3344, 0.5017, 0.5214], ["Si", 0.4999, 0.8336, 0.5217], ["Si", 0.5004, 0.3336, 0.521], ["Si", 0.6669, 0.6665, 0.5216], ["Si", 0.8316, 0.9991, 0.5214], ["Si", 0.6665, 0.1667, 0.5216], ["Si", 0.834, 0.5003, 0.5222], ["Si", 0.9996, 0.8339, 0.5215], ["Si", 0.0003, 0.3332, 0.5219], ["C", 0.1667, 0.5, 0.5082], ["C", 0.3333, 0.8333, 0.5082], ["C", 0.1667, 1.0, 0.5082], ["C", 0.3333, 0.3333, 0.5082], ["C", 0.5, 0.6667, 0.5082], ["C", 0.5, 0.1667, 0.5082], ["C", 0.6667, 0.5, 0.5082], ["C", 0.8333, 0.8333, 0.5082], ["C", 0.6667, 1.0, 0.5082], ["C", 0.8333, 0.3333, 0.5082], ["C", 0.0, 0.6667, 0.5082], ["C", 0.0, 0.1667, 0.5082], ["Si", 0.1667, 0.5, 0.4685], ["Si", 0.3333, 0.8333, 0.4685], ["Si", 0.1667, 1.0, 0.4685], ["Si", 0.3333, 0.3333, 0.4685], ["Si", 0.5, 0.6667, 0.4685], ["Si", 0.5, 0.1667, 0.4685], ["Si", 0.6667, 0.5, 0.4685], ["Si", 0.8333, 0.8333, 0.4685], ["Si", 0.6667, 1.0, 0.4685], ["Si", 0.8333, 0.3333, 0.4685], ["Si", 0.0, 0.6667, 0.4685], ["Si", 0.0, 0.1667, 0.4685], ["C", 0.1667, 0.6667, 0.4553], ["C", 0.3333, 0.0, 0.4553], ["C", 0.1667, 0.1667, 0.4553], ["C", 0.3333, 0.5, 0.4553], ["C", 0.5, 0.8333, 0.4553], ["C", 0.5, 0.3333, 0.4553], ["C", 0.6667, 0.6667, 0.4553], ["C", 0.8333, 0.0, 0.4553], ["C", 0.6667, 0.1667, 0.4553], ["C", 0.8333, 0.5, 0.4553], ["C", 0.0, 0.8333, 0.4553], ["C", 0.0, 0.3333, 0.4553], ["Si", 0.1667, 0.6667, 0.4158], ["Si", 0.3333, 0.0, 0.4158], ["Si", 0.1667, 0.1667, 0.4158], ["Si", 0.3333, 0.5, 0.4158], ["Si", 0.5, 0.8333, 0.4158], ["Si", 0.5, 0.3333, 0.4158], ["Si", 0.6667, 0.6667, 0.4158], ["Si", 0.8333, 0.0, 0.4158], ["Si", 0.6667, 0.1667, 0.4158], ["Si", 0.8333, 0.5, 0.4158], ["Si", 0.0, 0.8333, 0.4158], ["Si", 0.0, 0.3333, 0.4158], ["C", 1.0, 0.5, 0.4027], ["C", 0.1667, 0.8333, 0.4027], ["C", 0.0, 0.0, 0.4027], ["C", 0.1667, 0.3333, 0.4027], ["C", 0.3333, 0.6667, 0.4027], ["C", 0.3333, 0.1667, 0.4027], ["C", 0.5, 0.5, 0.4027], ["C", 0.6667, 0.8333, 0.4027], ["C", 0.5, 1.0, 0.4027], ["C", 0.6667, 0.3333, 0.4027], ["C", 0.8333, 0.6667, 0.4027], ["C", 0.8333, 0.1667, 0.4027], ["Si", 1.0, 0.5, 0.3631], ["Si", 0.1667, 0.8333, 0.3631], ["Si", 0.0, 0.0, 0.3631], ["Si", 0.1667, 0.3333, 0.3631], ["Si", 0.3333, 0.6667, 0.3631], ["Si", 0.3333, 0.1667, 0.3631], ["Si", 0.5, 0.5, 0.3631], ["Si", 0.6667, 0.8333, 0.3631], ["Si", 0.5, 1.0, 0.3631], ["Si", 0.6667, 0.3333, 0.3631], ["Si", 0.8333, 0.6667, 0.3631], ["Si", 0.8333, 0.1667, 0.3631], ["C", 0.1667, 0.6667, 0.3499], ["C", 0.3333, 0.0, 0.3499], ["C", 0.1667, 0.1667, 0.3499], ["C", 0.3333, 0.5, 0.3499], ["C", 0.5, 0.8333, 0.3499], ["C", 0.5, 0.3333, 0.3499], ["C", 0.6667, 0.6667, 0.3499], ["C", 0.8333, 0.0, 0.3499], ["C", 0.6667, 0.1667, 0.3499], ["C", 0.8333, 0.5, 0.3499], ["C", 0.0, 0.8333, 0.3499], ["C", 0.0, 0.3333, 0.3499], ["H", 0.1667, 0.6667, 0.3274], ["H", 0.3333, 0.0, 0.3274], ["H", 0.1667, 0.1667, 0.3274], ["H", 0.3333, 0.5, 0.3274], ["H", 0.5, 0.8333, 0.3274], ["H", 0.5, 0.3333, 0.3274], ["H", 0.6667, 0.6667, 0.3274], ["H", 0.8333, 0.0, 0.3274], ["H", 0.6667, 0.1667, 0.3274], ["H", 0.8333, 0.5, 0.3274], ["H", 0.0, 0.8333, 0.3274], ["H", 0.0, 0.3333, 0.3274], ["Si", 0.0052, 0.5019, 0.9997], ["Si", 0.1657, 0.8319, 0.9994], ["Si", 0.9955, 0.9954, 0.9981], ["Si", 0.1689, 0.3301, 0.0007], ["Si", 0.3341, 0.6659, 0.9989], ["Si", 0.3382, 0.1662, 1.0], ["Si", 0.5068, 0.5037, 0.9972], ["Si", 0.6686, 0.8349, 0.9997], ["Si", 0.505, 0.0004, 0.0002], ["Si", 0.6657, 0.3352, 0.0007], ["Si", 0.8349, 0.6672, 0.004], ["Si", 0.8363, 0.1719, 0.9993], ["C", 0.1691, 0.6675, 0.0129], ["C", 0.3353, 0.9984, 0.0129], ["C", 0.1674, 0.1625, 0.0125], ["C", 0.3363, 0.5001, 0.0122], ["C", 0.5005, 0.8314, 0.013], ["C", 0.5004, 0.3354, 0.0133], ["C", 0.6683, 0.6689, 0.0136], ["C", 0.8337, 0.0028, 0.0126], ["C", 0.6691, 0.1691, 0.0133], ["C", 0.8367, 0.4995, 0.0135], ["C", 0.0022, 0.8345, 0.0138], ["C", 0.0035, 0.335, 0.0132], ["Si", 0.1674, 0.6668, 0.0525], ["Si", 0.3336, 0.9997, 0.0525], ["Si", 0.1666, 0.1656, 0.0523], ["Si", 0.3342, 0.5002, 0.0521], ["Si", 0.4999, 0.8327, 0.0525], ["Si", 0.4995, 0.3338, 0.0525], ["Si", 0.6666, 0.6669, 0.0529], ["Si", 0.8335, 0.0007, 0.0522], ["Si", 0.667, 0.1668, 0.0527], ["Si", 0.8341, 0.5, 0.0531], ["Si", 0.0004, 0.8338, 0.053], ["Si", 0.0006, 0.3335, 0.0527], ["C", 0.1667, 0.5, 0.0658], ["C", 0.3333, 0.8333, 0.0658], ["C", 0.1667, 1.0, 0.0658], ["C", 0.3333, 0.3333, 0.0658], ["C", 0.5, 0.6667, 0.0658], ["C", 0.5, 0.1667, 0.0658], ["C", 0.6667, 0.5, 0.0658], ["C", 0.8333, 0.8333, 0.0658], ["C", 0.6667, 1.0, 0.0658], ["C", 0.8333, 0.3333, 0.0658], ["C", 0.0, 0.6667, 0.0658], ["C", 0.0, 0.1667, 0.0658], ["Si", 0.1667, 0.5, 0.1055], ["Si", 0.3333, 0.8333, 0.1055], ["Si", 0.1667, 1.0, 0.1055], ["Si", 0.3333, 0.3333, 0.1055], ["Si", 0.5, 0.6667, 0.1055], ["Si", 0.5, 0.1667, 0.1055], ["Si", 0.6667, 0.5, 0.1055], ["Si", 0.8333, 0.8333, 0.1055], ["Si", 0.6667, 1.0, 0.1055], ["Si", 0.8333, 0.3333, 0.1055], ["Si", 0.0, 0.6667, 0.1055], ["Si", 0.0, 0.1667, 0.1055], ["C", 0.1667, 0.6667, 0.1187], ["C", 0.3333, 0.0, 0.1187], ["C", 0.1667, 0.1667, 0.1187], ["C", 0.3333, 0.5, 0.1187], ["C", 0.5, 0.8333, 0.1187], ["C", 0.5, 0.3333, 0.1187], ["C", 0.6667, 0.6667, 0.1187], ["C", 0.8333, 0.0, 0.1187], ["C", 0.6667, 0.1667, 0.1187], ["C", 0.8333, 0.5, 0.1187], ["C", 0.0, 0.8333, 0.1187], ["C", 0.0, 0.3333, 0.1187], ["Si", 0.1667, 0.6667, 0.1582], ["Si", 0.3333, 0.0, 0.1582], ["Si", 0.1667, 0.1667, 0.1582], ["Si", 0.3333, 0.5, 0.1582], ["Si", 0.5, 0.8333, 0.1582], ["Si", 0.5, 0.3333, 0.1582], ["Si", 0.6667, 0.6667, 0.1582], ["Si", 0.8333, 0.0, 0.1582], ["Si", 0.6667, 0.1667, 0.1582], ["Si", 0.8333, 0.5, 0.1582], ["Si", 0.0, 0.8333, 0.1582], ["Si", 0.0, 0.3333, 0.1582], ["C", 1.0, 0.5, 0.1713], ["C", 0.1667, 0.8333, 0.1713], ["C", 0.0, 0.0, 0.1713], ["C", 0.1667, 0.3333, 0.1713], ["C", 0.3333, 0.6667, 0.1713], ["C", 0.3333, 0.1667, 0.1713], ["C", 0.5, 0.5, 0.1713], ["C", 0.6667, 0.8333, 0.1713], ["C", 0.5, 1.0, 0.1713], ["C", 0.6667, 0.3333, 0.1713], ["C", 0.8333, 0.6667, 0.1713], ["C", 0.8333, 0.1667, 0.1713], ["Si", 1.0, 0.5, 0.211], ["Si", 0.1667, 0.8333, 0.211], ["Si", 0.0, 0.0, 0.211], ["Si", 0.1667, 0.3333, 0.211], ["Si", 0.3333, 0.6667, 0.211], ["Si", 0.3333, 0.1667, 0.211], ["Si", 0.5, 0.5, 0.211], ["Si", 0.6667, 0.8333, 0.211], ["Si", 0.5, 1.0, 0.211], ["Si", 0.6667, 0.3333, 0.211], ["Si", 0.8333, 0.6667, 0.211], ["Si", 0.8333, 0.1667, 0.211], ["C", 0.1667, 0.6667, 0.2242], ["C", 0.3333, 0.0, 0.2242], ["C", 0.1667, 0.1667, 0.2242], ["C", 0.3333, 0.5, 0.2242], ["C", 0.5, 0.8333, 0.2242], ["C", 0.5, 0.3333, 0.2242], ["C", 0.6667, 0.6667, 0.2242], ["C", 0.8333, 0.0, 0.2242], ["C", 0.6667, 0.1667, 0.2242], ["C", 0.8333, 0.5, 0.2242], ["C", 0.0, 0.8333, 0.2242], ["C", 0.0, 0.3333, 0.2242], ["H", 0.1667, 0.6667, 0.2466], ["H", 0.3333, 0.0, 0.2466], ["H", 0.1667, 0.1667, 0.2466], ["H", 0.3333, 0.5, 0.2466], ["H", 0.5, 0.8333, 0.2466], ["H", 0.5, 0.3333, 0.2466], ["H", 0.6667, 0.6667, 0.2466], ["H", 0.8333, 0.0, 0.2466], ["H", 0.6667, 0.1667, 0.2466], ["H", 0.8333, 0.5, 0.2466], ["H", 0.0, 0.8333, 0.2466], ["H", 0.0, 0.3333, 0.2466], ["Y", 0.2993, 0.9169, 0.8216], ["O", 0.3058, 0.6669, 0.669], ["N", 0.2817, 0.5356, 0.7924], ["Y", 0.1303, 1.0, 0.8749], ["Y", 0.4184, 0.5858, 0.638], ["La", 0.3202, 0.8719, 0.6448], ["Y", 0.3378, 0.9482, 0.9381], ["O", 0.1561, 0.8397, 0.6084], ["O", 0.0084, 0.9715, 0.7195], ["O", 0.6764, 0.8673, 0.7304], ["O", 0.0544, 0.8223, 0.9051], ["N", 0.7132, 0.2565, 0.7348], ["O", 0.3485, 0.4748, 0.9143], ["O", 0.0095, 0.5005, 0.9654], ["N", 0.8824, 0.8451, 0.7856], ["O", 0.1556, 0.8265, 0.9655], ["Y", 0.5108, 0.4588, 0.6987], ["La", 0.8803, 0.6646, 0.8168], ["Y", 0.4954, 0.7904, 0.6994], ["O", 0.3271, 0.6598, 0.9642], ["O", 0.3374, 0.0922, 0.8486], ["La", 0.7059, 0.0157, 0.9309], ["N", 0.9791, 0.9765, 0.963], ["La", 0.8656, 0.5103, 0.7394], ["O", 0.4586, 0.8732, 0.9115], ["La", 0.3942, 0.4411, 0.8215], ["Y", 0.013, 0.8961, 0.6361], ["O", 0.9169, 0.3542, 0.6715], ["La", 0.4747, 0.2054, 0.7612], ["O", 0.9971, 0.4759, 0.6104], ["Y", 0.6743, 0.22, 0.6882], ["O", 0.3042, 0.3819, 0.6673], ["O", 0.9296, 0.9923, 0.8508], ["O", 0.7138, 0.6129, 0.7264], ["La", 0.238, 0.34, 0.7565], ["O", 0.3319, 0.6793, 0.609], ["Y", 0.0414, 0.4274, 0.8072], ["O", 0.8922, 0.004, 0.6611], ["O", 0.5175, 0.4377, 0.7806], ["Y", 0.8245, 0.3643, 0.9369], ["O", 0.0827, 0.2736, 0.7155], ["O", 0.3579, 0.5804, 0.7257], ["La", 0.6734, 0.8473, 0.8594], ["O", 0.6259, 0.1938, 0.9185], ["Y", 0.8202, 0.8124, 0.6953], ["La", 0.8353, 0.5096, 0.6419], ["La", 0.0209, 0.2618, 0.6373], ["O", 0.2061, 0.3537, 0.6077], ["O", 0.7981, 0.5252, 0.9127], ["La", 0.0964, 0.9155, 0.7587], ["O", 0.8378, 0.1894, 0.9651], ["O", 0.6677, 0.3491, 0.9671], ["O", 0.5029, 0.9997, 0.6098], ["O", 0.8502, 0.6864, 0.6089], ["La", 0.5119, 0.3527, 0.9301], ["O", 0.3386, 0.9353, 0.7746], ["N", 0.3675, 0.2518, 0.7241], ["O", 0.3473, 0.1626, 0.9654], ["O", 0.8205, 0.1565, 0.6087], ["Y", 0.9746, 0.2228, 0.873], ["O", 0.0879, 0.8025, 0.8448], ["Y", 0.1533, 0.4843, 0.6953], ["N", 0.9759, 0.2345, 0.7785], ["Y", 0.182, 0.1462, 0.6934], ["La", 0.9981, 0.6046, 0.8814], ["O", 0.6578, 0.3336, 0.6089], ["O", 0.4742, 0.9065, 0.8428], ["Y", 0.6912, 0.975, 0.6377], ["La", 0.2568, 0.691, 0.7607], ["O", 0.0033, 0.4047, 0.9047], ["O", 0.3159, 0.1021, 0.9097], ["N", 0.2346, 0.0456, 0.6563], ["La", 0.5213, 0.084, 0.8763], ["La", 0.4272, 0.258, 0.6338], ["O", 0.5019, 0.4897, 0.6083], ["Y", 0.502, 0.6765, 0.9341], ["O", 0.6191, 0.642, 0.8307], ["N", 0.557, 0.9873, 0.6725], ["O", 0.6999, 0.7929, 0.9074], ["Y", 0.1565, 0.1398, 0.9405], ["O", 0.6407, 0.8054, 0.6088], ["O", 0.919, 0.7249, 0.6687], ["O", 0.1131, 0.3035, 0.8359], ["Y", 0.0106, 0.0868, 0.8075], ["O", 0.164, 0.3184, 0.9661], ["N", 0.2125, 0.133, 0.7847], ["Y", 0.172, 0.4718, 0.9371], ["O", 0.6657, 0.8321, 0.9655], ["O", 0.0634, 0.1371, 0.9009], ["La", 0.646, 0.6995, 0.7662], ["O", 0.0935, 0.6054, 0.7223], ["O", 0.0067, 0.0436, 0.6062], ["La", 0.8681, 0.7575, 0.9377], ["O", 0.7439, 0.0789, 0.8796], ["N", 0.6071, 0.3682, 0.6695], ["O", 0.5894, 0.6912, 0.6741], ["O", 0.9162, 0.473, 0.8414], ["N", 0.528, 0.5193, 0.9622], ["La", 0.8547, 0.1284, 0.7385], ["N", 0.0146, 0.6164, 0.7814], ["O", 0.5147, 0.9988, 0.9664]]}, "structure_after_r2scan": {"lattice_angstrom": [[9.228, 5.328, 0.0], [-9.228, 5.328, 0.0], [0.0, 0.0, 47.741]], "sites_fractional": [["Si", 0.999, 0.4955, 0.5764], ["Si", 0.1596, 0.8307, 0.5743], ["Si", 0.9979, 0.0054, 0.573], ["Si", 0.1751, 0.3408, 0.5741], ["Si", 0.3323, 0.671, 0.5749], ["Si", 0.3316, 0.1649, 0.5652], ["Si", 0.5005, 0.5004, 0.5745], ["Si", 0.6612, 0.826, 0.5744], ["Si", 0.5019, 1.0, 0.5754], ["Si", 0.6672, 0.3322, 0.5746], ["Si", 0.8345, 0.6684, 0.5748], ["Si", 0.8295, 0.1631, 0.5742], ["C", 0.1632, 0.6653, 0.5617], ["C", 0.3325, 0.9971, 0.5614], ["C", 0.1674, 0.1702, 0.5598], ["C", 0.3369, 0.5057, 0.5608], ["C", 0.499, 0.8344, 0.561], ["C", 0.5, 0.333, 0.5606], ["C", 0.6665, 0.6638, 0.5609], ["C", 0.828, 0.9967, 0.5607], ["C", 0.6655, 0.1664, 0.5611], ["C", 0.8339, 0.4997, 0.5618], ["C", 0.9986, 0.8369, 0.5607], ["C", 0.0009, 0.3304, 0.5619], ["Si", 0.1652, 0.6655, 0.5221], ["Si", 0.3334, 0.9985, 0.5207], ["Si", 0.166, 0.1674, 0.5201], ["Si", 0.3341, 0.502, 0.5216], ["Si", 0.5002, 0.8337, 0.5217], ["Si", 0.5008, 0.3342, 0.5204], ["Si", 0.6665, 0.6663, 0.5216], ["Si", 0.8315, 0.9986, 0.5215], ["Si", 0.667, 0.1663, 0.5217], ["Si", 0.834, 0.4999, 0.5221], ["Si", 0.9988, 0.8331, 0.5215], ["Si", 0.0002, 0.3333, 0.522], ["C", 0.1667, 0.5, 0.5082], ["C", 0.3333, 0.8333, 0.5082], ["C", 0.1667, 1.0, 0.5082], ["C", 0.3333, 0.3333, 0.5082], ["C", 0.5, 0.6667, 0.5082], ["C", 0.5, 0.1667, 0.5082], ["C", 0.6667, 0.5, 0.5082], ["C", 0.8333, 0.8333, 0.5082], ["C", 0.6667, 1.0, 0.5082], ["C", 0.8333, 0.3333, 0.5082], ["C", 0.0, 0.6667, 0.5082], ["C", 0.0, 0.1667, 0.5082], ["Si", 0.1667, 0.5, 0.4685], ["Si", 0.3333, 0.8333, 0.4685], ["Si", 0.1667, 1.0, 0.4685], ["Si", 0.3333, 0.3333, 0.4685], ["Si", 0.5, 0.6667, 0.4685], ["Si", 0.5, 0.1667, 0.4685], ["Si", 0.6667, 0.5, 0.4685], ["Si", 0.8333, 0.8333, 0.4685], ["Si", 0.6667, 1.0, 0.4685], ["Si", 0.8333, 0.3333, 0.4685], ["Si", 0.0, 0.6667, 0.4685], ["Si", 0.0, 0.1667, 0.4685], ["C", 0.1667, 0.6667, 0.4553], ["C", 0.3333, 0.0, 0.4553], ["C", 0.1667, 0.1667, 0.4553], ["C", 0.3333, 0.5, 0.4553], ["C", 0.5, 0.8333, 0.4553], ["C", 0.5, 0.3333, 0.4553], ["C", 0.6667, 0.6667, 0.4553], ["C", 0.8333, 0.0, 0.4553], ["C", 0.6667, 0.1667, 0.4553], ["C", 0.8333, 0.5, 0.4553], ["C", 0.0, 0.8333, 0.4553], ["C", 0.0, 0.3333, 0.4553], ["Si", 0.1667, 0.6667, 0.4158], ["Si", 0.3333, 0.0, 0.4158], ["Si", 0.1667, 0.1667, 0.4158], ["Si", 0.3333, 0.5, 0.4158], ["Si", 0.5, 0.8333, 0.4158], ["Si", 0.5, 0.3333, 0.4158], ["Si", 0.6667, 0.6667, 0.4158], ["Si", 0.8333, 0.0, 0.4158], ["Si", 0.6667, 0.1667, 0.4158], ["Si", 0.8333, 0.5, 0.4158], ["Si", 0.0, 0.8333, 0.4158], ["Si", 0.0, 0.3333, 0.4158], ["C", 1.0, 0.5, 0.4027], ["C", 0.1667, 0.8333, 0.4027], ["C", 0.0, 0.0, 0.4027], ["C", 0.1667, 0.3333, 0.4027], ["C", 0.3333, 0.6667, 0.4027], ["C", 0.3333, 0.1667, 0.4027], ["C", 0.5, 0.5, 0.4027], ["C", 0.6667, 0.8333, 0.4027], ["C", 0.5, 1.0, 0.4027], ["C", 0.6667, 0.3333, 0.4027], ["C", 0.8333, 0.6667, 0.4027], ["C", 0.8333, 0.1667, 0.4027], ["Si", 1.0, 0.5, 0.3631], ["Si", 0.1667, 0.8333, 0.3631], ["Si", 0.0, 0.0, 0.3631], ["Si", 0.1667, 0.3333, 0.3631], ["Si", 0.3333, 0.6667, 0.3631], ["Si", 0.3333, 0.1667, 0.3631], ["Si", 0.5, 0.5, 0.3631], ["Si", 0.6667, 0.8333, 0.3631], ["Si", 0.5, 1.0, 0.3631], ["Si", 0.6667, 0.3333, 0.3631], ["Si", 0.8333, 0.6667, 0.3631], ["Si", 0.8333, 0.1667, 0.3631], ["C", 0.1667, 0.6667, 0.3499], ["C", 0.3333, 0.0, 0.3499], ["C", 0.1667, 0.1667, 0.3499], ["C", 0.3333, 0.5, 0.3499], ["C", 0.5, 0.8333, 0.3499], ["C", 0.5, 0.3333, 0.3499], ["C", 0.6667, 0.6667, 0.3499], ["C", 0.8333, 0.0, 0.3499], ["C", 0.6667, 0.1667, 0.3499], ["C", 0.8333, 0.5, 0.3499], ["C", 0.0, 0.8333, 0.3499], ["C", 0.0, 0.3333, 0.3499], ["H", 0.1667, 0.6667, 0.3274], ["H", 0.3333, 0.0, 0.3274], ["H", 0.1667, 0.1667, 0.3274], ["H", 0.3333, 0.5, 0.3274], ["H", 0.5, 0.8333, 0.3274], ["H", 0.5, 0.3333, 0.3274], ["H", 0.6667, 0.6667, 0.3274], ["H", 0.8333, 0.0, 0.3274], ["H", 0.6667, 0.1667, 0.3274], ["H", 0.8333, 0.5, 0.3274], ["H", 0.0, 0.8333, 0.3274], ["H", 0.0, 0.3333, 0.3274], ["Si", 0.004, 0.5007, 0.0002], ["Si", 0.1635, 0.8281, 0.9995], ["Si", 0.9967, 0.9981, 0.9975], ["Si", 0.1663, 0.3312, 0.0009], ["Si", 0.3344, 0.6659, 0.9994], ["Si", 0.3343, 0.1648, 0.9996], ["Si", 0.5062, 0.5005, 0.9979], ["Si", 0.668, 0.8365, 0.9997], ["Si", 0.4999, 0.9988, 0.9994], ["Si", 0.6626, 0.3315, 0.0007], ["Si", 0.8324, 0.6654, 0.0087], ["Si", 0.8332, 0.1695, 0.9987], ["C", 0.1682, 0.6657, 0.0132], ["C", 0.3315, 0.997, 0.0126], ["C", 0.1661, 0.1637, 0.0125], ["C", 0.3361, 0.4995, 0.0122], ["C", 0.4999, 0.8322, 0.0129], ["C", 0.4985, 0.3324, 0.0133], ["C", 0.667, 0.6688, 0.0137], ["C", 0.8337, 0.0025, 0.0123], ["C", 0.6661, 0.1664, 0.013], ["C", 0.8343, 0.4982, 0.0134], ["C", 1.0, 0.8332, 0.0134], ["C", 1.0, 0.3332, 0.0133], ["Si", 0.1677, 0.6664, 0.0526], ["Si", 0.3333, 0.9994, 0.0522], ["Si", 0.1664, 0.1661, 0.0522], ["Si", 0.3339, 0.4996, 0.052], ["Si", 0.4999, 0.8334, 0.0523], ["Si", 0.4985, 0.3325, 0.0525], ["Si", 0.6658, 0.6671, 0.0535], ["Si", 0.8335, 0.0013, 0.052], ["Si", 0.666, 0.1658, 0.0524], ["Si", 0.8336, 0.499, 0.0536], ["Si", 0.0005, 0.8343, 0.0534], ["Si", 1.0, 0.333, 0.0526], ["C", 0.1667, 0.5, 0.0658], ["C", 0.3333, 0.8333, 0.0658], ["C", 0.1667, 1.0, 0.0658], ["C", 0.3333, 0.3333, 0.0658], ["C", 0.5, 0.6667, 0.0658], ["C", 0.5, 0.1667, 0.0658], ["C", 0.6667, 0.5, 0.0658], ["C", 0.8333, 0.8333, 0.0658], ["C", 0.6667, 1.0, 0.0658], ["C", 0.8333, 0.3333, 0.0658], ["C", 0.0, 0.6667, 0.0658], ["C", 0.0, 0.1667, 0.0658], ["Si", 0.1667, 0.5, 0.1055], ["Si", 0.3333, 0.8333, 0.1055], ["Si", 0.1667, 1.0, 0.1055], ["Si", 0.3333, 0.3333, 0.1055], ["Si", 0.5, 0.6667, 0.1055], ["Si", 0.5, 0.1667, 0.1055], ["Si", 0.6667, 0.5, 0.1055], ["Si", 0.8333, 0.8333, 0.1055], ["Si", 0.6667, 1.0, 0.1055], ["Si", 0.8333, 0.3333, 0.1055], ["Si", 0.0, 0.6667, 0.1055], ["Si", 0.0, 0.1667, 0.1055], ["C", 0.1667, 0.6667, 0.1187], ["C", 0.3333, 0.0, 0.1187], ["C", 0.1667, 0.1667, 0.1187], ["C", 0.3333, 0.5, 0.1187], ["C", 0.5, 0.8333, 0.1187], ["C", 0.5, 0.3333, 0.1187], ["C", 0.6667, 0.6667, 0.1187], ["C", 0.8333, 0.0, 0.1187], ["C", 0.6667, 0.1667, 0.1187], ["C", 0.8333, 0.5, 0.1187], ["C", 0.0, 0.8333, 0.1187], ["C", 0.0, 0.3333, 0.1187], ["Si", 0.1667, 0.6667, 0.1582], ["Si", 0.3333, 0.0, 0.1582], ["Si", 0.1667, 0.1667, 0.1582], ["Si", 0.3333, 0.5, 0.1582], ["Si", 0.5, 0.8333, 0.1582], ["Si", 0.5, 0.3333, 0.1582], ["Si", 0.6667, 0.6667, 0.1582], ["Si", 0.8333, 0.0, 0.1582], ["Si", 0.6667, 0.1667, 0.1582], ["Si", 0.8333, 0.5, 0.1582], ["Si", 0.0, 0.8333, 0.1582], ["Si", 0.0, 0.3333, 0.1582], ["C", 1.0, 0.5, 0.1713], ["C", 0.1667, 0.8333, 0.1713], ["C", 0.0, 0.0, 0.1713], ["C", 0.1667, 0.3333, 0.1713], ["C", 0.3333, 0.6667, 0.1713], ["C", 0.3333, 0.1667, 0.1713], ["C", 0.5, 0.5, 0.1713], ["C", 0.6667, 0.8333, 0.1713], ["C", 0.5, 1.0, 0.1713], ["C", 0.6667, 0.3333, 0.1713], ["C", 0.8333, 0.6667, 0.1713], ["C", 0.8333, 0.1667, 0.1713], ["Si", 1.0, 0.5, 0.211], ["Si", 0.1667, 0.8333, 0.211], ["Si", 0.0, 0.0, 0.211], ["Si", 0.1667, 0.3333, 0.211], ["Si", 0.3333, 0.6667, 0.211], ["Si", 0.3333, 0.1667, 0.211], ["Si", 0.5, 0.5, 0.211], ["Si", 0.6667, 0.8333, 0.211], ["Si", 0.5, 1.0, 0.211], ["Si", 0.6667, 0.3333, 0.211], ["Si", 0.8333, 0.6667, 0.211], ["Si", 0.8333, 0.1667, 0.211], ["C", 0.1667, 0.6667, 0.2242], ["C", 0.3333, 0.0, 0.2242], ["C", 0.1667, 0.1667, 0.2242], ["C", 0.3333, 0.5, 0.2242], ["C", 0.5, 0.8333, 0.2242], ["C", 0.5, 0.3333, 0.2242], ["C", 0.6667, 0.6667, 0.2242], ["C", 0.8333, 0.0, 0.2242], ["C", 0.6667, 0.1667, 0.2242], ["C", 0.8333, 0.5, 0.2242], ["C", 0.0, 0.8333, 0.2242], ["C", 0.0, 0.3333, 0.2242], ["H", 0.1667, 0.6667, 0.2466], ["H", 0.3333, 0.0, 0.2466], ["H", 0.1667, 0.1667, 0.2466], ["H", 0.3333, 0.5, 0.2466], ["H", 0.5, 0.8333, 0.2466], ["H", 0.5, 0.3333, 0.2466], ["H", 0.6667, 0.6667, 0.2466], ["H", 0.8333, 0.0, 0.2466], ["H", 0.6667, 0.1667, 0.2466], ["H", 0.8333, 0.5, 0.2466], ["H", 0.0, 0.8333, 0.2466], ["H", 0.0, 0.3333, 0.2466], ["Y", 0.282, 0.9047, 0.8204], ["O", 0.2885, 0.6515, 0.6689], ["N", 0.2684, 0.5175, 0.7926], ["Y", 0.1217, 0.9935, 0.8741], ["Y", 0.3994, 0.5674, 0.6379], ["La", 0.3116, 0.8617, 0.6448], ["Y", 0.3135, 0.9452, 0.937], ["O", 0.1547, 0.8396, 0.608], ["O", 0.9977, 0.9497, 0.7182], ["O", 0.6612, 0.8526, 0.7296], ["O", 0.0678, 0.8227, 0.9059], ["N", 0.697, 0.243, 0.7345], ["O", 0.3368, 0.4543, 0.9177], ["O", 0.0049, 0.4988, 0.9659], ["N", 0.8615, 0.8245, 0.7851], ["O", 0.1444, 0.8139, 0.9659], ["Y", 0.4959, 0.4448, 0.6984], ["La", 0.8612, 0.6496, 0.8176], ["Y", 0.4793, 0.7737, 0.699], ["O", 0.3313, 0.6603, 0.9646], ["O", 0.3226, 0.0813, 0.8473], ["La", 0.6791, 0.0056, 0.9306], ["N", 0.9901, 0.9813, 0.9624], ["La", 0.851, 0.4965, 0.7406], ["O", 0.4376, 0.8783, 0.9099], ["La", 0.3793, 0.4216, 0.821], ["Y", 0.0033, 0.8843, 0.6356], ["O", 0.8991, 0.3357, 0.6712], ["La", 0.4628, 0.1874, 0.7602], ["O", 0.9933, 0.4771, 0.6103], ["Y", 0.6585, 0.2065, 0.6881], ["O", 0.2849, 0.3656, 0.6672], ["O", 0.9123, 0.975, 0.8504], ["O", 0.6986, 0.5974, 0.7253], ["La", 0.2232, 0.3203, 0.7562], ["O", 0.3329, 0.6787, 0.609], ["Y", 0.029, 0.4118, 0.8078], ["O", 0.8823, 0.9906, 0.6604], ["O", 0.5061, 0.4187, 0.7802], ["Y", 0.8237, 0.3617, 0.9369], ["O", 0.0671, 0.2555, 0.7156], ["O", 0.3452, 0.5633, 0.7252], ["La", 0.6591, 0.8333, 0.8592], ["O", 0.6244, 0.1995, 0.9168], ["Y", 0.8059, 0.7972, 0.6943], ["La", 0.8262, 0.4972, 0.6412], ["La", 0.0148, 0.2445, 0.6379], ["O", 0.2012, 0.3509, 0.608], ["O", 0.8046, 0.5316, 0.914], ["La", 0.0767, 0.8946, 0.7587], ["O", 0.83, 0.1818, 0.9644], ["O", 0.6677, 0.3447, 0.9671], ["O", 0.4983, 0.9991, 0.6097], ["O", 0.8475, 0.6801, 0.6087], ["La", 0.5122, 0.3454, 0.9301], ["O", 0.3253, 0.9193, 0.7739], ["N", 0.3558, 0.2376, 0.7236], ["O", 0.3387, 0.1615, 0.9649], ["O", 0.8177, 0.1516, 0.6086], ["Y", 0.9598, 0.2096, 0.8731], ["O", 0.0727, 0.7928, 0.8448], ["Y", 0.1379, 0.4664, 0.6953], ["N", 0.9591, 0.2197, 0.779], ["Y", 0.1705, 0.1289, 0.6932], ["La", 0.9945, 0.5978, 0.8811], ["O", 0.6515, 0.3272, 0.6083], ["O", 0.4582, 0.8972, 0.8415], ["Y", 0.6799, 0.9687, 0.6371], ["La", 0.2412, 0.6729, 0.7611], ["O", 0.0022, 0.399, 0.905], ["O", 0.3088, 0.1107, 0.9088], ["N", 0.2274, 0.0345, 0.656], ["La", 0.5077, 0.0747, 0.8751], ["La", 0.4215, 0.2452, 0.6334], ["O", 0.4964, 0.4837, 0.6084], ["Y", 0.5022, 0.6595, 0.9364], ["O", 0.6069, 0.621, 0.8331], ["N", 0.5437, 0.9735, 0.6727], ["O", 0.6884, 0.785, 0.9075], ["Y", 0.1561, 0.1581, 0.9387], ["O", 0.6452, 0.8068, 0.6083], ["O", 0.9063, 0.7112, 0.6678], ["O", 0.0998, 0.2859, 0.8364], ["Y", 0.9923, 0.0695, 0.8072], ["O", 0.1579, 0.3249, 0.9665], ["N", 0.191, 0.1097, 0.7844], ["Y", 0.1698, 0.4824, 0.9381], ["O", 0.6649, 0.8314, 0.9656], ["O", 0.0394, 0.1132, 0.9006], ["La", 0.6271, 0.6815, 0.7649], ["O", 0.0759, 0.5808, 0.7233], ["O", 0.0086, 0.0402, 0.6062], ["La", 0.875, 0.7693, 0.9363], ["O", 0.7291, 0.0672, 0.8791], ["N", 0.589, 0.352, 0.6684], ["O", 0.5715, 0.6737, 0.6738], ["O", 0.9079, 0.46, 0.8423], ["N", 0.5384, 0.5178, 0.9631], ["La", 0.8374, 0.1145, 0.7388], ["N", 0.0044, 0.6049, 0.7824], ["O", 0.4984, 0.9942, 0.9654]]}, "definitions": "The barrier for holes is the channel's valence edge less the insulator's, and that for electrons is the insulator's conduction edge less the channel's. By our own rule, the glass's valence edge passes over one filled level for every 20 anions, which in oxides usually puts it 0.2 to 0.7 eV under the highest, and with nitrogen can put it further. Its conduction edge passes over up to as many empty levels that are spread over fewer than ten atoms.", "run_times": ["r²SCAN and HSE06 on the channel's crystal (8 atoms): 8 s on 16 vCPUs (Intel Xeon).", "melt, quench and vibrations of the glass with PET-MAD, 6 runs (95 atoms): 1,228 to 1,261 s each on 4 vCPUs (AMD EPYC).", "r²SCAN relaxation of the glass in the DFT code, 6 runs (95 atoms): 163 to 711 s each on 16 vCPUs (AMD EPYC, Intel Xeon).", "levels of the glass in the DFT code, once with HSE06 and twice with dielectric-dependent PBE0, 6 runs (95 atoms): 277 to 1,342 s each on 16 vCPUs (AMD EPYC, Intel Xeon).", "melt and quench of the insulator on the channel with PET-MAD, 10 runs (269 atoms): 788 to 1,867 s each on 16 vCPUs (AMD EPYC, Intel Xeon).", "r²SCAN relaxation of the stack in the DFT code, 10 runs (365 atoms): 252 to 620 s each on 16 vCPUs (AMD EPYC, Intel Xeon)."]}